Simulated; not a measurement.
{"formula": "ScMgSn2", "space_group": "P4/mmm", "property": "Bader charges", "method": {"name": "r²SCAN, with Bader's analysis of the density", "program": "our DFT code", "known_error": "In our tests on over 100 crystals, our DFT code's and VASP's mean charges of an element differed by 0.01 e in the median, and by about 0.3 e at most, in perchlorates, where our DFT code's match a calculation with all the electrons."}, "notes": ["A Bader charge is not an oxidation state: in a salt it's usually smaller, and in an alloy it also counts how the atoms share the space.", "Our own script averages the atoms' charges, and gives any maximum of the density on a bond between two like atoms of a non-metal or metalloid to those atoms.", "Electrons between the atoms, as in an electride, count as an atom's unless the density has a maximum there.", "The values leave out spin–orbit coupling."], "structure": {"cell": {"a": 4.644, "c": 4.206}, "sites": [["Sc", "1a", 0, 0, 0], ["Mg", "1c", 0.5, 0.5, 0], ["Sn", "2e", 0, 0.5, 0.5]], "relaxed_in": "r²SCAN", "starting_structure": "a calculated one from the Alexandria database"}, "values": {"mean_charges_e": {"Sc": 1.38, "Mg": 1.46, "Sn": -1.42}, "mean_basin_volumes_Å3": {"Sc": 13.4, "Mg": 7.5, "Sn": 34.9}}, "ground_state": {"method": "r²SCAN", "program": "our DFT code", "energy_above_hull_meV_per_atom": 62, "magnetic_order": "none"}, "run_times": {"this_property": ["Our DFT code, r²SCAN single point with Bader charges (4 atoms, 2,156 k-points): 14 s on 4 vCPUs (AMD EPYC)."]}}